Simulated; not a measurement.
{"formula": "La2TiPt3Ge4", "space_group": "P-4m2", "property": "relaxed structure and formation energy", "method": {"name": "r²SCAN", "program": "dft", "known_error": "On alloys and other crystals with few anions or none in our tests, it missed measured formation enthalpies by 0.05 eV per atom and volumes by 1.5% on average. Its competing phases and elements may have used any of our builds. Put on one zero, their energies agreed within 0.13 meV per atom in nine of ten, but about one magnetic run in fifty ended in another state."}, "notes": ["A learned potential took the relaxation's first steps, and DFT finished it. No distortion of lower symmetry was looked for, except any that an order of spins or orbitals brings, so the crystal may be unstable against one.", "The values with spin–orbit coupling rest on a further run, with no atom moved. All the others leave it out.", "The hull is built from a list of measured and predicted phases of these elements, in the same method. Most of those were relaxed by a learned potential and then loosely by DFT, which in a few left the potential's cell as it was.", "In our tests the cohesive energies of 22 transition metals missed by 0.4 eV per atom on average, and a compound carries its elements' errors in proportion.", "The states at the Fermi level are averaged over about 0.1 eV.", "A label such as Pt1 counts that element's sites, in the structure's order.", "Our list of phases has no other structure of this formula, so none was compared."], "values": {"formation_energy_eV_per_atom": -1.012, "energy_above_hull_meV_per_atom": 46, "cohesive_energy_eV_per_atom": 5.52, "band_gap_eV": 0.0, "states_at_fermi_level_per_eV_per_atom": 0.43, "unenhanced_sommerfeld_coefficient_mJ_per_K2_per_mol_of_atoms": 1.02, "density_g_per_cm3": 10.12, "volume_Å3_per_atom": 19.71, "magnetic_order": "none", "formation_energy_with_spin_orbit_eV_per_atom": -1.004, "band_gap_with_spin_orbit_eV": 0.0, "states_at_fermi_level_with_spin_orbit_per_eV_per_atom": 0.45, "dimensions_of_bonding": 3, "is_polar": false, "nearest_neighbours_Å": {"Pt–Ge": 2.51, "Ti–Ge": 2.61, "La–Pt": 3.29}, "neighbours": {"La": "6 Pt (4 at 3.29 and 2 at 3.50 Å), 8 Ge (4 at 3.30 and 4 at 3.34 Å) and 2 Ti at 3.50 Å", "Ti": "4 Ge at 2.61 Å, 4 Pt at 3.04 Å and 4 La at 3.50 Å", "Pt1": "4 Ge at 2.61 Å, 4 Ti at 3.04 Å and 4 La at 3.50 Å", "Pt2": "5 Ge (4 at 2.51 and 1 at 2.55 Å) and 4 La at 3.29 Å", "Ge1 and Ge2": "4 Pt at 2.51 Å, 4 Ge at 3.04 Å and 4 La at 3.34 Å", "Ge3": "3 Pt (1 at 2.55 and 2 at 2.61 Å), 2 Ti at 2.61 Å and 4 La at 3.30 Å"}, "lowest_mixture_of_other_formulas": [{"formula": "LaPtGe2", "space_group": "Cmcm", "share_of_atoms": 0.4, "formation_energy_eV_per_atom": -1.011, "structure_is_by_analogy": true}, {"formula": "LaPtGe", "space_group": "I4_1md", "share_of_atoms": 0.3, "formation_energy_eV_per_atom": -1.206, "structure_is_from": "the Materials Project"}, {"formula": "TiPtGe", "space_group": "F-43m", "share_of_atoms": 0.3, "formation_energy_eV_per_atom": -0.974, "structure_is_from": "the Materials Project"}], "energy_above_that_mixture_meV_per_atom": 46}, "structure": {"cell": {"a": 4.301, "c": 10.653}, "sites": [["La", "2g", 0, 0.5, 0.2596], ["Ti", "1a", 0, 0, 0], ["Pt", "1b", 0.5, 0.5, 0], ["Pt", "2g", 0, 0.5, 0.622], ["Ge", "1c", 0.5, 0.5, 0.5], ["Ge", "1d", 0, 0, 0.5], ["Ge", "2g", 0, 0.5, 0.8615]], "relaxed_in": "r²SCAN", "before_relaxation": {"source": "a calculated one from the Alexandria database", "space_group": "P-4m2", "cell": {"a": 4.306, "c": 10.786}, "sites": [["La", "2g", 0, 0.5, 0.258], ["Ti", "1a", 0, 0, 0], ["Pt", "1b", 0.5, 0.5, 0], ["Pt", "2g", 0, 0.5, 0.6253], ["Ge", "1c", 0.5, 0.5, 0.5], ["Ge", "1d", 0, 0, 0.5], ["Ge", "2g", 0, 0.5, 0.8618]]}}, "notes_on_the_results": {"notes": ["The formation energy is relative to double hcp La, ω-Ti (lower in r²SCAN than its usual form), fcc Pt and diamond Ge.", "No lower state came from starting with parallel or opposed spins."]}, "run_times": {"relaxation_and_ground_state": ["The learned potential PET-MAD, first guess at the structure, which DFT may not use (10 atoms): 10 s on 4 vCPUs (AMD EPYC).", "r²SCAN single point, 9 runs (10 atoms): from 11 s (200 k-points, light settings) to 24 s (432 k-points) on 4 vCPUs (AMD EPYC), summing to 2.8 min.", "r²SCAN single point, 3 runs (20 atoms, spin-polarised, light settings): from 10 s (100 k-points) to 30 s (128 k-points) on 16 vCPUs (AMD EPYC), summing to 64 s.", "r²SCAN relaxation (10 atoms, 196 k-points, 5 steps): 30 s on 4 vCPUs (AMD EPYC).", "r²SCAN single point with band energies (10 atoms, 256 k-points, bands at 115 k-points): 14 s on 16 vCPUs (AMD EPYC).", "r²SCAN single point with density of states (10 atoms, 147 k-points, 1,176-point k-mesh for the density of states): 13 s on 16 vCPUs (AMD EPYC).", "r²SCAN+SOC single point with density of states (10 atoms, 147 k-points, 1,176-point k-mesh for the density of states): 42 s on 16 vCPUs (AMD EPYC).", "Together these used 49 vCPU-minutes."]}}